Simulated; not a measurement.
{"formula": "Na2CaGeCl6", "space_group": "R3", "property": "refractive index and optical absorption", "method": {"name": "r²SCAN+rVV10 by independent particles, moved to HSE06's gap, without excitons, local fields, phonons or spin–orbit coupling", "program": "dft", "known_error": "In our tests on 54 crystals with direct gaps over 1.2 eV, it missed the refractive index measured below the gap by 3% on average, while Abbe numbers were about a quarter too high, and absorption near the edge was often only half the measured."}, "notes": ["The onsets rest on HSE06's gap, which is too narrow in such halides, and leave out excitons, which lower a real edge and so take back part of that error. In our tests on five, that gap lay from 1.5 eV under the measured edge of absorption to 0.3 above it.", "Coordinates of k are in the reciprocal axes of the conventional cell.", "The remaining notes are on the crystal's structure and ground state.", "The gap of a halide in r²SCAN+rVV10 is typically 25 to 35% too narrow, by our tests."], "caution": "Some of these results are doubtful; see the notes after them.", "values": {"refractive_index_at_long_wavelengths": 1.81, "electronic_permittivity": 3.29, "refractive_index_at_589_nm": 1.86, "birefringence_at_long_wavelengths": 0.005, "birefringence_at_589_nm": 0.005, "abbe_number": 24, "onset_of_direct_absorption_at_1_per_μm_eV": 5.06, "onset_above_band_gap_eV": 0.0, "onset_of_direct_absorption_at_10_per_μm_eV": 5.11, "direct_absorption_at_589_nm_per_μm": 0, "efficiency_of_an_ideal_solar_cell_0.5_μm_thick_by_direct_absorption_percent": 0.0}, "structure": {"cell": {"a": 6.878, "c": 18.422}, "sites": [["Na", "3a", 0, 0, 0], ["Na", "3a", 0, 0, 0.4989], ["Ca", "3a", 0, 0, 0.1985], ["Ge", "3a", 0, 0, 0.6968], ["Cl", "9b", 0.0335, 0.3502, 0.7693], ["Cl", "9b", 0.0365, 0.6776, 0.2709]], "relaxed_in": "r²SCAN+rVV10", "starting_structure": "a calculated one from the Alexandria database"}, "ground_state": {"method": "r²SCAN+rVV10", "program": "dft", "energy_above_hull_meV_per_atom": 40, "magnetic_order": "none"}, "notes_on_the_results": {"notes": ["Every transition is moved up by 0.66 eV, which makes the least direct gap 5.06 eV, as in HSE06. That is also its band gap.", "The transition across r²SCAN+rVV10's least direct gap, at the zone-boundary point k = (0, 0, 1.5), is allowed: its Kane energy 2|p|²/m is 1.27 eV, as a mean over polarisations (0.00 across c and 3.8 along c).", "The polarisations' onsets lie close together: their spread, from where one reaches 1 per μm to where all do, is 0.02 eV.", "Up to 12 eV, the mean ε₂, smoothed by 0.1 eV, has peaks of 8.1 at 5.3 eV, 5.3 at 7.1 eV and 3.0 at 8.3 eV.", "Spin–orbit coupling, which is left out, narrows the band gap by 0.08 eV, and may move the onsets by as much."]}, "run_times": {"this_property": ["HSE06 single point with band energies (10 atoms, 25 k-points, bands at 4 k-points): 24 s on 16 vCPUs (Intel Xeon).", "r²SCAN+rVV10 single point with independent-particle optics (10 atoms, 4×4×4 k-mesh, 94 bands, k·p interpolation between the k-points): 59 s on 4 vCPUs (Intel Xeon).", "r²SCAN+rVV10 single point with independent-particle optics (10 atoms, 4×4×4 k-mesh, 1 k-point for the optics, 29 empty bands): 29 s on 4 vCPUs (Intel Xeon).", "Together these used 12 vCPU-minutes."]}}